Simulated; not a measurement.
{"formula": "Ba3(BO3)As", "space_group": "P6_3/mmc", "property": "point defect", "of": {"defect": "F on O's site"}, "method": {"name": "HSE06 supercell at one k-point, with the atoms held where r²SCAN left them after a search in PBEsol, and corrected for its size", "program": "VASP 6.6.1, with our DFT code for the band gap and the permittivities, and pydefect 0.10.1 for the correction", "known_error": "Twenty donors' levels were 0.13 eV from measured ones on average, but the eight deeper than 0.1 eV were 0.3 off and the worst 1.2."}, "notes": ["Charges from +1 to −1 were calculated, in a supercell of 48 atoms whose images lie 9.6 Å apart. There, at one mean-value k-point, away from Γ, VASP relaxed eight defect structures with PBEsol, and then, with r²SCAN, the best at each charge that the defect held. A relaxation stops, often at its first step in the second functional, once it is predicted to gain under 4 meV more in the first or 8 meV in the second, and that gain is counted. One that runs out of steps may have up to 50 meV left. The size correction (after Kumagai and Oba) uses a static permittivity of 13.6 to 15.2 by axis.", "Only the nearest neighbours are listed, so longer bonds may be left out.", "The remaining notes are on the crystal's structure and ground state.", "The gap in r²SCAN is typically 20 to 30% too narrow, by our tests."], "values": {"host_band_gap_eV": 2.29, "stable_charges": [1, -1], "transition_levels": [{"charges": "+1/-1", "above_valence_band_eV": 2.04, "below_conduction_band_eV": 0.26}]}, "structure": {"cell": {"a": 5.534, "c": 13.914}, "sites": [["Ba", "2b", 0, 0, 0.25], ["Ba", "4f", "1/3", "2/3", 0.6021], ["B", "2c", "1/3", "2/3", 0.25], ["As", "2a", 0, 0, 0], ["O", "6h", 0.4782, 0.9564, 0.25]], "relaxed_in": "r²SCAN", "starting_structure": "a measured one from the Crystallography Open Database"}, "ground_state": {"method": "r²SCAN", "program": "our DFT code", "energy_above_hull_meV_per_atom": 0, "magnetic_order": "none"}, "notes_on_the_results": {"notes": ["VASP then ran HSE06 on two of the defect's structures and on the perfect cell, with the atoms held. Those are the states that were stable in r²SCAN or might become so, and the hybrid hasn't tested any other charge. The valence-band top is the perfect cell's highest level, moved by r²SCAN's step from its k-point to the true top, and the gap of 2.3 eV is HSE06's by our DFT code.", "As the Fermi level rises through the gap, the defect's charge goes from +1 to −1. (+1/−1) lies 2.04 eV above the valence-band top and 0.26 eV below the conduction-band bottom. It takes more than one electron at once (negative U), and there the charge 0 lies 0.19 eV higher by a hydrogen-like estimate.", "Counting from the valence-band top, the study from r²SCAN's energies, in the same gap, has (+1/−1) at 1.95 eV.", "At a charge of +1, it has 1 B at 1.49 Å, where O had 1 B at 1.39 Å. At a charge of −1, it has 1 B at 2.41 Å, 4 Ba at 2.49 to 2.75 Å and 4 O at 2.79 to 2.85 Å, where O had 1 B at 1.39 Å, 2 O at 2.40 Å and 3 Ba at 2.74 to 2.77 Å, and lies 0.5 Å off the site, and one B atom has moved 0.8 Å away from the defect's site."]}, "run_times": {"this_property": ["Our DFT code, r²SCAN single point (16 atoms, 32 k-points): 8 s on 4 vCPUs (AMD EPYC).", "Our DFT code, HSE06 single point with band energies (16 atoms, 32 k-points, bands at 1 k-point): 52 s on 16 vCPUs (AMD EPYC).", "Our DFT code, r²SCAN single point with band energies (16 atoms, 81 k-points, bands at 4 k-points): 14 s on 4 vCPUs (AMD EPYC).", "Our DFT code, r²SCAN DFPT Γ-point phonons, permittivity and Born charges with their ground state (16 atoms, 50 k-points, further k-points of its own for the field's response): 59 s on 16 vCPUs (AMD EPYC).", "pydefect, finite-size charge corrections, 9 runs: 2 s each on 4 vCPUs, summing to 18 s.", "Its runs, timed or not, include those on the perfect crystal, and the semilocal search for the defect's structures."]}}